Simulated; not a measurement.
{"formula": "RbTiBr3", "space_group": "P-1", "property": "orbital make-up of the electronic states", "method": {"name": "r²SCAN+U+rVV10 (U = 1.4 eV on Ti), with Löwdin's projections of the states", "program": "our DFT code", "known_error": "In our tests on eleven compounds of Cr to Ni, VASP's U, which acts on other orbitals than our DFT code's, gave the d states 1 to 9 points more of the valence edge, in one made the lowest empty state another band's, and moved the d states' centre up by up to 0.4 eV and the anion's p down by up to 0.6 in the five where those were compared, while another choice of orbitals often changes a share by 10 to 60% of itself."}, "notes": ["Our DFT code projects the states on free atoms' orbitals, made orthogonal by Löwdin's method, and our own script averages over energy, so counts and shares are approximate.", "A shell's centre is the mean energy of the middle 80% of its filled states, over all its element's atoms, and its marks are the means around their 10% and 90% points. Its count includes its share of the bonds, so a formally empty shell has one too.", "Energies are from the valence-band top, and states are counted down to −17 eV. A shell may have gaps between its marks, so its centre is a mean and needn't be a level. Weight in a distant band can pull a mark far out, and the centre too.", "The U lowers the filled states of the shell that it acts on and raises the empty ones, so these figures depend on its size.", "The shares of the highest filled and the lowest empty state are means over any states that are degenerate with them. Those within 0.3 eV can differ, since a flatter band nearby can outweigh that state.", "The rest of the states lies in shells that aren't named, such as most elements' outer s, or in no orbital, as between the atoms. Most metals' empty p shells aren't projected on, so their neighbours' counts and shares take in part of that weight.", "These states are calculated without spin–orbit coupling, which would split Br 4p and Rb 4p.", "The remaining notes are on the crystal's structure and ground state.", "In our tests on five chlorides and bromides, the gap in r²SCAN with a U was up to 1.5 eV too narrow.", "r²SCAN+U+rVV10 can choose the wrong magnetic order, or give one to a crystal that really has none.", "With a U, an order of the d orbitals can distort a crystal far more than it really does."], "caution": "The crystal's structure or ground state is in some doubt; see the notes after the results.", "structure": {"cell": {"a": 6.451, "b": 7.447, "c": 7.452, "alpha": 60.03, "beta": 84.05, "gamma": 85.25}, "sites": [["Rb", "2i", 0.2453, 0.3397, 0.3326], ["Ti", "1a", 0, 0, 0], ["Ti", "1d", 0.5, 0, 0], ["Br", "2i", 0.222, 0.8349, 0.3359], ["Br", "2i", 0.237, 0.3357, 0.8322], ["Br", "2i", 0.2905, 0.8312, 0.8318]], "relaxed_in": "r²SCAN+U+rVV10 (U = 1.4 eV on Ti)", "starting_structure": "a calculated one from the Materials Project"}, "values": {"filled_shells": {"Rb 4p": {"electrons_per_atom": 6.0, "centre_eV": -11.5, "lower_mark_eV": -11.5, "upper_mark_eV": -11.5}, "Ti 3d": {"electrons_per_atom": 2.7, "centre_eV": -1.3, "lower_mark_eV": -5.0, "upper_mark_eV": 0.0}, "Br 4p": {"electrons_per_atom": 5.6, "centre_eV": -3.58, "lower_mark_eV": -4.8, "upper_mark_eV": -2.6}}, "shares_within_0.3_eV_of_the_valence_band_top_percent": {"Ti 3d": 85, "Br 4p": 13, "the rest": 2}, "shares_within_0.3_eV_of_the_conduction_band_bottom_percent": {"Ti 3d": 91, "Br 4p": 5, "the rest": 4}, "shares_of_the_highest_filled_state_percent": {"Ti 3d": 82, "Br 4p": 17, "the rest": 1}, "shares_of_the_lowest_empty_state_percent": {"Ti 3d": 90, "Br 4p": 5, "the rest": 5}}, "ground_state": {"method": "r²SCAN+U+rVV10", "program": "our DFT code", "energy_above_hull_meV_per_atom": 0, "magnetic_order": "antiferromagnetic"}, "notes_on_the_results": {"notes": ["The highest energy at which Rb 4p holds most of the states is −11.45 eV, and the next band begins 5.75 eV above that.", "The remaining notes are on the crystal's structure and ground state.", "The crystal's relaxation began in space group P6_3/mmc with 10 atoms in the primitive cell, and didn't keep that symmetry.", "The electrons with a U may settle in several states, and this is the lowest that a search found in this cell."]}, "run_times": {"this_property": ["Our DFT code, r²SCAN+U+rVV10 single point with density of states (20 atoms, 48 k-points, 360-point k-mesh for the density of states, spin-polarised): 7.2 min on 16 vCPUs (AMD EPYC)."]}}